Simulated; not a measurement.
{"formula": "ZrAl3", "space_group": "Pm-3m", "property": "optical response and colour of a metal", "method": {"name": "r²SCAN", "program": "dft", "known_error": "In our tests on 21 metals, its reflectance near 633 nm missed the measured one by 4 percentage points in the median, but by 19 to 28 in copper, TiN and AuAl₂, and in an earlier test by 38 in VN."}, "notes": ["The spectrum is that of independent particles, without local fields or spin–orbit coupling. The free electrons' damping isn't calculated, but taken as 0.1 eV. The transitions between bands are smeared by 0.1 eV, and their lifetimes, which would smooth peaks and dips, are left out.", "A reflectance is a flat surface's at normal incidence, and the colour is that of its mirror reflection in daylight. They and ε are means over polarisations. The film is free-standing and has that mean ε, and the sunlight is AM1.5G. The sphere is far smaller than the wavelength, and a value for a range is a mean over photon energy. The dip is the lowest clear local minimum from 390 to 750 nm, and its place is only rough.", "The lowest plasmon is taken as the first energy at which ε₁ rises through zero with an ε₂ under 2, or under 5 if that zero is sharp. The strongest peak of energy loss can lie far higher. Over 8 eV ε₁ often grazes zero, so the plasmon can be many eV wide, and another zero could have counted. Its energy hasn't been tested against measurement.", "The remaining notes are on the crystal's structure and ground state.", "A real form can lie above another if it is made at high pressure or temperature. DFT can also misrank two forms, as r²SCAN puts rutile above anatase, and hcp Co above bcc."], "values": {"unscreened_plasma_energy_of_free_electrons_eV": 6.8, "lowest_plasmon_eV": 16.4, "interband_onset_eV": null, "reflectance_percent": {"450 nm": 49, "550 nm": 44, "633 nm": 46, "650 nm": 47}, "permittivity_at_633_nm": {"ε1": -0.04, "ε2": 12}, "dip_in_reflectance": {"wavelength_nm": 560, "reflectance_percent": 44}, "interband_ε2": {"0.5 eV": 39, "0.75 eV": 36, "1 eV": 20, "1.25 eV": 16, "1.5 eV": 13, "2 eV": 12, "3 eV": 16, "5 eV": 14}, "plasmonic_quality_−ε1/ε2_at_633_nm": 0.0, "colour_CIELAB": {"L*": 73, "a*": 2, "b*": -3, "C*": 4}, "sunlight_absorbed_by_an_opaque_piece_percent": 37, "daylight_through_a_10_nm_film_percent": 31, "absorption_of_a_small_sphere_in_water_um2_per_um3": {"400 to 700 nm": 16, "700 to 1350 nm": 6.4}, "mean_interband_ε2_from_800_to_2500_nm": 25}, "structure": {"cell": {"a": 4.086}, "sites": [["Zr", "1a", 0, 0, 0], ["Al", "3c", 0, 0.5, 0.5]], "relaxed_in": "r²SCAN", "starting_structure": "a calculated one from the Materials Project"}, "ground_state": {"method": "r²SCAN", "program": "dft", "energy_above_hull_meV_per_atom": 24, "magnetic_order": "none"}, "notes_on_the_results": {"notes": ["The mean ε₁ first rises through zero at 1.96 eV, but with an ε₂ of 12 that is too damped to count as a plasmon. The lowest zero that is sharp, or has little loss, is the plasmon at 16.40 eV.", "Up to 8 eV, the mean ε₂ of the transitions between bands has a local peak of 17 at 3.6 eV. It is already over 1 at 0.3 eV, the lowest energy that is looked at, so no onset is given. A clear window, in which it stays under 1 just above the plasmon, is looked for only where the plasmon lies under 5 eV.", "Between 0.5 and 5 eV, a small sphere of it in water absorbs with its most prominent peak at 1.81 eV, where its cross-section for each volume is 17 μm² per μm³ and ε is −3.2 + 11i. By 5 eV that cross-section has risen further, to 37. The sphere's plasmon needs ε₁ near −3.5 and a small ε₂.", "The remaining notes are on the crystal's structure and ground state.", "The crystal lies 24 meV per atom above another structure of this formula, a measured one (COD 2100751) in space group I4/mmm."]}, "run_times": {"this_property": ["r²SCAN single point with independent-particle optics (4 atoms, 864 k-points, 26 empty bands): 12 s on 4 vCPUs (Intel Xeon 6975P-C)."]}}